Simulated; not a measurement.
{"series": "XPS shifts: added H atoms in amorphous In–Ga–Zn oxides with Ga:Zn = 1:3", "what_changes": "In's share of the cations, and the rate of cooling where the members' names differ in it", "about": "These values are gathered from the members' own records, and the series may have further members that aren't given here. A pair of members is compared in the methods that have both. The methods disagree on it if two put it in opposite orders, each by more than any stated margin, and it's otherwise too close to tell if one is within that margin. Signs are counted likewise. A percentage is null where the mean size is within the margin. Agreement between methods doesn't show that they're right.", "quantities": [{"quantity": "the mean over a film of the In 3d shift of a metal with a share of the trapped electrons at charge −1 (with two electrons trapped on metals), with the hole, in eV", "methods_and_checks": ["Plane-wave PAW DFT in VASP 6.6.1, with the potentials In_d, Ga_d_GW, Zn, O and H, at 450 eV, in a periodic amorphous cell of about 72 metal atoms, made self-consistent at the one k-point (¼, ¼, ¼). Each run begins with a rough one in PBEsol, which in a charged cell gives a BRMIX warning, as it starts from neutral atoms. Every run is a single point at a structure that r²SCAN relaxed in our DFT code, in a cell that a learned potential had quenched. A defect's structure is a minimum from a search about one site. It needn't be the lowest there, nor its charge the stable one. The cell has one defect for about 100 O, and a uniform background cancels any charge. Its O are matched to the perfect film's by the least movement, which also names any vacant site, and a distance from the defect is from the nearest of that site and its H. r²SCAN and LAK are meta-GGAs, and HSE06 is a screened hybrid. A shift is a core electron's binding energy, as XPS sees it, less its element's mean in the perfect cell. An initial-state shift has no hole, and is that of the depth of r²SCAN's 1s level, for the metals too. A shift with the hole comes from the cost in total energy of taking an electron from one atom's O 1s, In 3d, Ga 2p or Zn 2p shell and out of the cell, while the valence electrons relax, without spin, and the atoms and the other core electrons are held. That cost less the 1s level's depth is set against its mean over eight O, or two atoms of that metal, drawn at random from the perfect cell, and the difference is added to the initial-state shift. A defect's cell is aligned with the perfect one on the levels of the half of the atoms that lie furthest from the defect. The atoms described are any hydroxyl's O, the nearest metal to any H on metal and, where electrons are trapped, the nearby metal or pair of metals whose spheres gain most s electrons in r²SCAN. Beside an H, those must also match the metals that hold the electrons in our DFT code. If that leaves no O or no metal, the most changed one is added, which is that within 4 Å whose 1s level the defect moves most, up or down. In, Ga and Zn count as bonded to O within 2.65, 2.35 and 2.5 Å, and to H within 2.45, 2.2 and 2.25, and H to O within 1.3. An initial-state shift can have the wrong sign beside a defect: in our first 450 or so defects, r²SCAN's hole added 0.4 to 1.0 eV at a hydroxyl, and took 0.3 to 1.0 eV from a metal with trapped electrons, 0.2 ± 0.1 from a hydride's metal and 0.1 ± 0.2 from an O beside a vacancy. Beside a charged defect that was alone, with no free carriers, the shifts would be roughly 0.2 eV higher for each positive charge and lower for each negative one, which can be 100% of them, and that isn't added. The few drawn atoms leave the zero of the shifts with a hole unsure by about 0.04 eV, or 8% of a shift of 0.5 eV. In five defects' cells, a cutoff of 600 eV or four k-points moved r²SCAN's shifts by at most 0.01 eV, or 2% of their mean size. Between gases, such shifts were within about 5% of those of PySCF with all electrons, though each metal had only two or three gases. No larger cell was tried, and no second code has repeated a film. Against hydroxyls' measured O 1s shifts in eight crystalline hydroxides and oxyhydroxides, r²SCAN's were 14% (0.16 eV) off on average, mostly too small, which passes our bar of 25%. LAK's and HSE06's were 12% off. In amorphous InGaZnO₄, ZnGa₂O₄ and ZnAl₂O₄, seven separations of O 1s from a metal's line, less the same in that metal's own oxide, were 92% (0.23 eV) off in r²SCAN, which misses that bar, though the sources themselves scatter by 0.1 to 0.3 eV. The shifts of metal–metal bonds in GaSe and InSe had the right sign and were 33% too small, but are too few for a test. No shift at a vacancy or a hydride was checked. Sites with no such form, which can be most of them, give no value. Two sites that lead to one form count once, and a quantity is over those that have it in all its methods. The methods share their atoms, so they can agree on a difference that is only the sample's scatter."], "members": [{"member": "In:Ga:Zn = 2:1:3, cooled at 10 K/ps", "note": "Over 29 values, with a standard error of about 0.06. In 18, the form leaves a lasting rearrangement of the film. In 29, the form is of a sort that in HSE06 is almost never as stable as charge +1, except in Ga-rich films with no In. In 13, the form is shallow in r²SCAN, and may ionise in a larger cell. In 4, the form lies over another that a wider search found at its site. In 2, the form relaxes to another structure in HSE06.", "r²SCAN": -0.43, "LAK": -0.44, "HSE06": -0.5}, {"member": "In:Ga:Zn = 5:1:3, cooled at 10 K/ps", "note": "Over 32 values, with a standard error of about 0.05. In 25, the form is shallow in r²SCAN, and may ionise in a larger cell. In 8, the form lies over another that a wider search found at its site. In 32, the form is of a sort that in HSE06 is almost never as stable as charge +1, except in Ga-rich films with no In. In 23, the form leaves a lasting rearrangement of the film. In 4, the form relaxes to another structure in HSE06.", "r²SCAN": -0.44, "LAK": -0.47, "HSE06": -0.53}], "agreement": {"margin": 0.09, "all methods": {"on_each_member's_sign": {"agree": 2, "disagree": 0}, "on_each_pair's_order": {"agree": 0, "disagree": 0, "too_close_to_tell": 1}}, "LAK against r²SCAN": {"on_each_member's_sign": {"agree": 2, "disagree": 0}, "on_each_pair's_order": {"agree": 0, "disagree": 0, "too_close_to_tell": 1}, "mean_difference": -0.02, "mean_absolute_difference_as_percent_of_the_mean_size": 4.6, "mean_absolute_difference_in_changes_between_members_as_percent_of_their_mean_size": null}, "HSE06 against r²SCAN": {"on_each_member's_sign": {"agree": 2, "disagree": 0}, "on_each_pair's_order": {"agree": 0, "disagree": 0, "too_close_to_tell": 1}, "mean_difference": -0.08, "mean_absolute_difference_as_percent_of_the_mean_size": 18.4, "mean_absolute_difference_in_changes_between_members_as_percent_of_their_mean_size": null}}}, {"quantity": "the mean over a film of the In 3d shift of the most changed metal within 4 Å at charge +1, with the hole, in eV", "methods_and_checks": ["Plane-wave PAW DFT in VASP 6.6.1, with the potentials In_d, Ga_d_GW, Zn, O and H, at 450 eV, in a periodic amorphous cell of about 72 metal atoms, made self-consistent at the one k-point (¼, ¼, ¼). Each run begins with a rough one in PBEsol, which in a charged cell gives a BRMIX warning, as it starts from neutral atoms. Every run is a single point at a structure that r²SCAN relaxed in our DFT code, in a cell that a learned potential had quenched. A defect's structure is a minimum from a search about one site. It needn't be the lowest there, nor its charge the stable one. The cell has one defect for about 100 O, and a uniform background cancels any charge. Its O are matched to the perfect film's by the least movement, which also names any vacant site, and a distance from the defect is from the nearest of that site and its H. r²SCAN and LAK are meta-GGAs, and HSE06 is a screened hybrid. A shift is a core electron's binding energy, as XPS sees it, less its element's mean in the perfect cell. An initial-state shift has no hole, and is that of the depth of r²SCAN's 1s level, for the metals too. A shift with the hole comes from the cost in total energy of taking an electron from one atom's O 1s, In 3d, Ga 2p or Zn 2p shell and out of the cell, while the valence electrons relax, without spin, and the atoms and the other core electrons are held. That cost less the 1s level's depth is set against its mean over eight O, or two atoms of that metal, drawn at random from the perfect cell, and the difference is added to the initial-state shift. A defect's cell is aligned with the perfect one on the levels of the half of the atoms that lie furthest from the defect. The atoms described are any hydroxyl's O, the nearest metal to any H on metal and, where electrons are trapped, the nearby metal or pair of metals whose spheres gain most s electrons in r²SCAN. Beside an H, those must also match the metals that hold the electrons in our DFT code. If that leaves no O or no metal, the most changed one is added, which is that within 4 Å whose 1s level the defect moves most, up or down. In, Ga and Zn count as bonded to O within 2.65, 2.35 and 2.5 Å, and to H within 2.45, 2.2 and 2.25, and H to O within 1.3. An initial-state shift can have the wrong sign beside a defect: in our first 450 or so defects, r²SCAN's hole added 0.4 to 1.0 eV at a hydroxyl, and took 0.3 to 1.0 eV from a metal with trapped electrons, 0.2 ± 0.1 from a hydride's metal and 0.1 ± 0.2 from an O beside a vacancy. Beside a charged defect that was alone, with no free carriers, the shifts would be roughly 0.2 eV higher for each positive charge and lower for each negative one, which can be 100% of them, and that isn't added. The few drawn atoms leave the zero of the shifts with a hole unsure by about 0.04 eV, or 8% of a shift of 0.5 eV. In five defects' cells, a cutoff of 600 eV or four k-points moved r²SCAN's shifts by at most 0.01 eV, or 2% of their mean size. Between gases, such shifts were within about 5% of those of PySCF with all electrons, though each metal had only two or three gases. No larger cell was tried, and no second code has repeated a film. Against hydroxyls' measured O 1s shifts in eight crystalline hydroxides and oxyhydroxides, r²SCAN's were 14% (0.16 eV) off on average, mostly too small, which passes our bar of 25%. LAK's and HSE06's were 12% off. In amorphous InGaZnO₄, ZnGa₂O₄ and ZnAl₂O₄, seven separations of O 1s from a metal's line, less the same in that metal's own oxide, were 92% (0.23 eV) off in r²SCAN, which misses that bar, though the sources themselves scatter by 0.1 to 0.3 eV. The shifts of metal–metal bonds in GaSe and InSe had the right sign and were 33% too small, but are too few for a test. No shift at a vacancy or a hydride was checked. Sites with no such form, which can be most of them, give no value. Two sites that lead to one form count once, and a quantity is over those that have it in all its methods. The methods share their atoms, so they can agree on a difference that is only the sample's scatter."], "members": [{"member": "In:Ga:Zn = 2:1:3, cooled at 10 K/ps", "note": "Over 12 values, with a standard error of about 0.10. In 1, the form lies over another that a wider search found at its site. In 2, the form leaves a lasting rearrangement of the film.", "HSE06": 0.23}, {"member": "In:Ga:Zn = 5:1:3, cooled at 10 K/ps", "note": "Over 14 values, with a standard error of about 0.06. In 1, the form lies over another that a wider search found at its site. In 3, the form leaves a lasting rearrangement of the film. In 1, the form relaxes to another structure in HSE06.", "r²SCAN": 0.23}]}, {"quantity": "the mean over a film of the In 3d shift of the nearest metal to an H on metal at charge −1, with the hole, in eV", "methods_and_checks": ["Plane-wave PAW DFT in VASP 6.6.1, with the potentials In_d, Ga_d_GW, Zn, O and H, at 450 eV, in a periodic amorphous cell of about 72 metal atoms, made self-consistent at the one k-point (¼, ¼, ¼). Each run begins with a rough one in PBEsol, which in a charged cell gives a BRMIX warning, as it starts from neutral atoms. Every run is a single point at a structure that r²SCAN relaxed in our DFT code, in a cell that a learned potential had quenched. A defect's structure is a minimum from a search about one site. It needn't be the lowest there, nor its charge the stable one. The cell has one defect for about 100 O, and a uniform background cancels any charge. Its O are matched to the perfect film's by the least movement, which also names any vacant site, and a distance from the defect is from the nearest of that site and its H. r²SCAN and LAK are meta-GGAs, and HSE06 is a screened hybrid. A shift is a core electron's binding energy, as XPS sees it, less its element's mean in the perfect cell. An initial-state shift has no hole, and is that of the depth of r²SCAN's 1s level, for the metals too. A shift with the hole comes from the cost in total energy of taking an electron from one atom's O 1s, In 3d, Ga 2p or Zn 2p shell and out of the cell, while the valence electrons relax, without spin, and the atoms and the other core electrons are held. That cost less the 1s level's depth is set against its mean over eight O, or two atoms of that metal, drawn at random from the perfect cell, and the difference is added to the initial-state shift. A defect's cell is aligned with the perfect one on the levels of the half of the atoms that lie furthest from the defect. The atoms described are any hydroxyl's O, the nearest metal to any H on metal and, where electrons are trapped, the nearby metal or pair of metals whose spheres gain most s electrons in r²SCAN. Beside an H, those must also match the metals that hold the electrons in our DFT code. If that leaves no O or no metal, the most changed one is added, which is that within 4 Å whose 1s level the defect moves most, up or down. In, Ga and Zn count as bonded to O within 2.65, 2.35 and 2.5 Å, and to H within 2.45, 2.2 and 2.25, and H to O within 1.3. An initial-state shift can have the wrong sign beside a defect: in our first 450 or so defects, r²SCAN's hole added 0.4 to 1.0 eV at a hydroxyl, and took 0.3 to 1.0 eV from a metal with trapped electrons, 0.2 ± 0.1 from a hydride's metal and 0.1 ± 0.2 from an O beside a vacancy. Beside a charged defect that was alone, with no free carriers, the shifts would be roughly 0.2 eV higher for each positive charge and lower for each negative one, which can be 100% of them, and that isn't added. The few drawn atoms leave the zero of the shifts with a hole unsure by about 0.04 eV, or 8% of a shift of 0.5 eV. In five defects' cells, a cutoff of 600 eV or four k-points moved r²SCAN's shifts by at most 0.01 eV, or 2% of their mean size. Between gases, such shifts were within about 5% of those of PySCF with all electrons, though each metal had only two or three gases. No larger cell was tried, and no second code has repeated a film. Against hydroxyls' measured O 1s shifts in eight crystalline hydroxides and oxyhydroxides, r²SCAN's were 14% (0.16 eV) off on average, mostly too small, which passes our bar of 25%. LAK's and HSE06's were 12% off. In amorphous InGaZnO₄, ZnGa₂O₄ and ZnAl₂O₄, seven separations of O 1s from a metal's line, less the same in that metal's own oxide, were 92% (0.23 eV) off in r²SCAN, which misses that bar, though the sources themselves scatter by 0.1 to 0.3 eV. The shifts of metal–metal bonds in GaSe and InSe had the right sign and were 33% too small, but are too few for a test. No shift at a vacancy or a hydride was checked. Sites with no such form, which can be most of them, give no value. Two sites that lead to one form count once, and a quantity is over those that have it in all its methods. The methods share their atoms, so they can agree on a difference that is only the sample's scatter."], "members": [{"member": "In:Ga:Zn = 2:1:3, cooled at 10 K/ps", "note": "Over 6 values, with a standard error of about 0.05. In 3, the form leaves a lasting rearrangement of the film. In 6, the form is of a sort that usually isn't the lowest at this charge."}, {"member": "In:Ga:Zn = 5:1:3, cooled at 10 K/ps", "note": "Over 13 values, with a standard error of about 0.06. In 13, the form is of a sort that usually isn't the lowest at this charge. In 3, the form leaves a lasting rearrangement of the film."}]}, {"quantity": "the mean over a film of the O 1s shift of a hydroxyl's O at charge +1, with the hole, in eV", "methods_and_checks": ["Plane-wave PAW DFT in VASP 6.6.1, with the potentials In_d, Ga_d_GW, Zn, O and H, at 450 eV, in a periodic amorphous cell of about 72 metal atoms, made self-consistent at the one k-point (¼, ¼, ¼). Each run begins with a rough one in PBEsol, which in a charged cell gives a BRMIX warning, as it starts from neutral atoms. Every run is a single point at a structure that r²SCAN relaxed in our DFT code, in a cell that a learned potential had quenched. A defect's structure is a minimum from a search about one site. It needn't be the lowest there, nor its charge the stable one. The cell has one defect for about 100 O, and a uniform background cancels any charge. Its O are matched to the perfect film's by the least movement, which also names any vacant site, and a distance from the defect is from the nearest of that site and its H. r²SCAN and LAK are meta-GGAs, and HSE06 is a screened hybrid. A shift is a core electron's binding energy, as XPS sees it, less its element's mean in the perfect cell. An initial-state shift has no hole, and is that of the depth of r²SCAN's 1s level, for the metals too. A shift with the hole comes from the cost in total energy of taking an electron from one atom's O 1s, In 3d, Ga 2p or Zn 2p shell and out of the cell, while the valence electrons relax, without spin, and the atoms and the other core electrons are held. That cost less the 1s level's depth is set against its mean over eight O, or two atoms of that metal, drawn at random from the perfect cell, and the difference is added to the initial-state shift. A defect's cell is aligned with the perfect one on the levels of the half of the atoms that lie furthest from the defect. The atoms described are any hydroxyl's O, the nearest metal to any H on metal and, where electrons are trapped, the nearby metal or pair of metals whose spheres gain most s electrons in r²SCAN. Beside an H, those must also match the metals that hold the electrons in our DFT code. If that leaves no O or no metal, the most changed one is added, which is that within 4 Å whose 1s level the defect moves most, up or down. In, Ga and Zn count as bonded to O within 2.65, 2.35 and 2.5 Å, and to H within 2.45, 2.2 and 2.25, and H to O within 1.3. An initial-state shift can have the wrong sign beside a defect: in our first 450 or so defects, r²SCAN's hole added 0.4 to 1.0 eV at a hydroxyl, and took 0.3 to 1.0 eV from a metal with trapped electrons, 0.2 ± 0.1 from a hydride's metal and 0.1 ± 0.2 from an O beside a vacancy. Beside a charged defect that was alone, with no free carriers, the shifts would be roughly 0.2 eV higher for each positive charge and lower for each negative one, which can be 100% of them, and that isn't added. The few drawn atoms leave the zero of the shifts with a hole unsure by about 0.04 eV, or 8% of a shift of 0.5 eV. In five defects' cells, a cutoff of 600 eV or four k-points moved r²SCAN's shifts by at most 0.01 eV, or 2% of their mean size. Between gases, such shifts were within about 5% of those of PySCF with all electrons, though each metal had only two or three gases. No larger cell was tried, and no second code has repeated a film. Against hydroxyls' measured O 1s shifts in eight crystalline hydroxides and oxyhydroxides, r²SCAN's were 14% (0.16 eV) off on average, mostly too small, which passes our bar of 25%. LAK's and HSE06's were 12% off. In amorphous InGaZnO₄, ZnGa₂O₄ and ZnAl₂O₄, seven separations of O 1s from a metal's line, less the same in that metal's own oxide, were 92% (0.23 eV) off in r²SCAN, which misses that bar, though the sources themselves scatter by 0.1 to 0.3 eV. The shifts of metal–metal bonds in GaSe and InSe had the right sign and were 33% too small, but are too few for a test. No shift at a vacancy or a hydride was checked. Sites with no such form, which can be most of them, give no value. Two sites that lead to one form count once, and a quantity is over those that have it in all its methods. The methods share their atoms, so they can agree on a difference that is only the sample's scatter."], "members": [{"member": "In:Ga:Zn = 2:1:3, cooled at 10 K/ps", "note": "Over 29 values, with a standard error of about 0.07. In 3, the form lies over another that a wider search found at its site. In 11, the form leaves a lasting rearrangement of the film.", "r²SCAN": 1.4, "LAK": 1.54, "HSE06": 1.42}, {"member": "In:Ga:Zn = 5:1:3, cooled at 10 K/ps", "note": "Over 25 values, with a standard error of about 0.08. In 2, the form lies over another that a wider search found at its site. In 6, the form leaves a lasting rearrangement of the film. In 2, the form relaxes to another structure in HSE06.", "r²SCAN": 1.41, "LAK": 1.55, "HSE06": 1.43}], "agreement": {"margin": 0.11, "all methods": {"on_each_member's_sign": {"agree": 2, "disagree": 0}, "on_each_pair's_order": {"agree": 0, "disagree": 0, "too_close_to_tell": 1}}, "LAK against r²SCAN": {"on_each_member's_sign": {"agree": 2, "disagree": 0}, "on_each_pair's_order": {"agree": 0, "disagree": 0, "too_close_to_tell": 1}, "mean_difference": 0.14, "mean_absolute_difference_in_changes_between_members_as_percent_of_their_mean_size": null}, "HSE06 against r²SCAN": {"on_each_member's_sign": {"agree": 2, "disagree": 0}, "on_each_pair's_order": {"agree": 0, "disagree": 0, "too_close_to_tell": 1}, "mean_difference": 0.02, "mean_absolute_difference_as_percent_of_the_mean_size": 1.4, "mean_absolute_difference_in_changes_between_members_as_percent_of_their_mean_size": null}}}, {"quantity": "the mean over a film of the O 1s shift of a hydroxyl's O at charge −1 (with two electrons trapped on metals), with the hole, in eV", "methods_and_checks": ["Plane-wave PAW DFT in VASP 6.6.1, with the potentials In_d, Ga_d_GW, Zn, O and H, at 450 eV, in a periodic amorphous cell of about 72 metal atoms, made self-consistent at the one k-point (¼, ¼, ¼). Each run begins with a rough one in PBEsol, which in a charged cell gives a BRMIX warning, as it starts from neutral atoms. Every run is a single point at a structure that r²SCAN relaxed in our DFT code, in a cell that a learned potential had quenched. A defect's structure is a minimum from a search about one site. It needn't be the lowest there, nor its charge the stable one. The cell has one defect for about 100 O, and a uniform background cancels any charge. Its O are matched to the perfect film's by the least movement, which also names any vacant site, and a distance from the defect is from the nearest of that site and its H. r²SCAN and LAK are meta-GGAs, and HSE06 is a screened hybrid. A shift is a core electron's binding energy, as XPS sees it, less its element's mean in the perfect cell. An initial-state shift has no hole, and is that of the depth of r²SCAN's 1s level, for the metals too. A shift with the hole comes from the cost in total energy of taking an electron from one atom's O 1s, In 3d, Ga 2p or Zn 2p shell and out of the cell, while the valence electrons relax, without spin, and the atoms and the other core electrons are held. That cost less the 1s level's depth is set against its mean over eight O, or two atoms of that metal, drawn at random from the perfect cell, and the difference is added to the initial-state shift. A defect's cell is aligned with the perfect one on the levels of the half of the atoms that lie furthest from the defect. The atoms described are any hydroxyl's O, the nearest metal to any H on metal and, where electrons are trapped, the nearby metal or pair of metals whose spheres gain most s electrons in r²SCAN. Beside an H, those must also match the metals that hold the electrons in our DFT code. If that leaves no O or no metal, the most changed one is added, which is that within 4 Å whose 1s level the defect moves most, up or down. In, Ga and Zn count as bonded to O within 2.65, 2.35 and 2.5 Å, and to H within 2.45, 2.2 and 2.25, and H to O within 1.3. An initial-state shift can have the wrong sign beside a defect: in our first 450 or so defects, r²SCAN's hole added 0.4 to 1.0 eV at a hydroxyl, and took 0.3 to 1.0 eV from a metal with trapped electrons, 0.2 ± 0.1 from a hydride's metal and 0.1 ± 0.2 from an O beside a vacancy. Beside a charged defect that was alone, with no free carriers, the shifts would be roughly 0.2 eV higher for each positive charge and lower for each negative one, which can be 100% of them, and that isn't added. The few drawn atoms leave the zero of the shifts with a hole unsure by about 0.04 eV, or 8% of a shift of 0.5 eV. In five defects' cells, a cutoff of 600 eV or four k-points moved r²SCAN's shifts by at most 0.01 eV, or 2% of their mean size. Between gases, such shifts were within about 5% of those of PySCF with all electrons, though each metal had only two or three gases. No larger cell was tried, and no second code has repeated a film. Against hydroxyls' measured O 1s shifts in eight crystalline hydroxides and oxyhydroxides, r²SCAN's were 14% (0.16 eV) off on average, mostly too small, which passes our bar of 25%. LAK's and HSE06's were 12% off. In amorphous InGaZnO₄, ZnGa₂O₄ and ZnAl₂O₄, seven separations of O 1s from a metal's line, less the same in that metal's own oxide, were 92% (0.23 eV) off in r²SCAN, which misses that bar, though the sources themselves scatter by 0.1 to 0.3 eV. The shifts of metal–metal bonds in GaSe and InSe had the right sign and were 33% too small, but are too few for a test. No shift at a vacancy or a hydride was checked. Sites with no such form, which can be most of them, give no value. Two sites that lead to one form count once, and a quantity is over those that have it in all its methods. The methods share their atoms, so they can agree on a difference that is only the sample's scatter."], "members": [{"member": "In:Ga:Zn = 2:1:3, cooled at 10 K/ps", "note": "Over 29 values, with a standard error of about 0.08. In 18, the form leaves a lasting rearrangement of the film. In 29, the form is of a sort that in HSE06 is almost never as stable as charge +1, except in Ga-rich films with no In. In 16, the form is shallow in r²SCAN, and may ionise in a larger cell. In 6, the form lies over another that a wider search found at its site. In 2, the form relaxes to another structure in HSE06.", "r²SCAN": 0.95, "LAK": 1.05, "HSE06": 0.93}, {"member": "In:Ga:Zn = 5:1:3, cooled at 10 K/ps", "note": "Over 26 values, with a standard error of about 0.09. In 20, the form is shallow in r²SCAN, and may ionise in a larger cell. In 7, the form lies over another that a wider search found at its site. In 26, the form is of a sort that in HSE06 is almost never as stable as charge +1, except in Ga-rich films with no In. In 18, the form leaves a lasting rearrangement of the film. In 3, the form relaxes to another structure in HSE06.", "r²SCAN": 1.14, "LAK": 1.25, "HSE06": 1.12}], "agreement": {"margin": 0.13, "all methods": {"on_each_member's_sign": {"agree": 2, "disagree": 0}, "on_each_pair's_order": {"agree": 1, "disagree": 0}}, "LAK against r²SCAN": {"on_each_member's_sign": {"agree": 2, "disagree": 0}, "on_each_pair's_order": {"agree": 1, "disagree": 0}, "mean_difference": 0.105, "mean_absolute_difference_in_changes_between_members_as_percent_of_their_mean_size": 5.3}, "HSE06 against r²SCAN": {"on_each_member's_sign": {"agree": 2, "disagree": 0}, "on_each_pair's_order": {"agree": 1, "disagree": 0}, "mean_difference": -0.02, "mean_absolute_difference_as_percent_of_the_mean_size": 1.9, "mean_absolute_difference_in_changes_between_members_as_percent_of_their_mean_size": 0.0}}}, {"quantity": "the mean over a film of the O 1s shift of the most changed O within 4 Å at charge −1, with the hole, in eV", "methods_and_checks": ["Plane-wave PAW DFT in VASP 6.6.1, with the potentials In_d, Ga_d_GW, Zn, O and H, at 450 eV, in a periodic amorphous cell of about 72 metal atoms, made self-consistent at the one k-point (¼, ¼, ¼). Each run begins with a rough one in PBEsol, which in a charged cell gives a BRMIX warning, as it starts from neutral atoms. Every run is a single point at a structure that r²SCAN relaxed in our DFT code, in a cell that a learned potential had quenched. A defect's structure is a minimum from a search about one site. It needn't be the lowest there, nor its charge the stable one. The cell has one defect for about 100 O, and a uniform background cancels any charge. Its O are matched to the perfect film's by the least movement, which also names any vacant site, and a distance from the defect is from the nearest of that site and its H. r²SCAN and LAK are meta-GGAs, and HSE06 is a screened hybrid. A shift is a core electron's binding energy, as XPS sees it, less its element's mean in the perfect cell. An initial-state shift has no hole, and is that of the depth of r²SCAN's 1s level, for the metals too. A shift with the hole comes from the cost in total energy of taking an electron from one atom's O 1s, In 3d, Ga 2p or Zn 2p shell and out of the cell, while the valence electrons relax, without spin, and the atoms and the other core electrons are held. That cost less the 1s level's depth is set against its mean over eight O, or two atoms of that metal, drawn at random from the perfect cell, and the difference is added to the initial-state shift. A defect's cell is aligned with the perfect one on the levels of the half of the atoms that lie furthest from the defect. The atoms described are any hydroxyl's O, the nearest metal to any H on metal and, where electrons are trapped, the nearby metal or pair of metals whose spheres gain most s electrons in r²SCAN. Beside an H, those must also match the metals that hold the electrons in our DFT code. If that leaves no O or no metal, the most changed one is added, which is that within 4 Å whose 1s level the defect moves most, up or down. In, Ga and Zn count as bonded to O within 2.65, 2.35 and 2.5 Å, and to H within 2.45, 2.2 and 2.25, and H to O within 1.3. An initial-state shift can have the wrong sign beside a defect: in our first 450 or so defects, r²SCAN's hole added 0.4 to 1.0 eV at a hydroxyl, and took 0.3 to 1.0 eV from a metal with trapped electrons, 0.2 ± 0.1 from a hydride's metal and 0.1 ± 0.2 from an O beside a vacancy. Beside a charged defect that was alone, with no free carriers, the shifts would be roughly 0.2 eV higher for each positive charge and lower for each negative one, which can be 100% of them, and that isn't added. The few drawn atoms leave the zero of the shifts with a hole unsure by about 0.04 eV, or 8% of a shift of 0.5 eV. In five defects' cells, a cutoff of 600 eV or four k-points moved r²SCAN's shifts by at most 0.01 eV, or 2% of their mean size. Between gases, such shifts were within about 5% of those of PySCF with all electrons, though each metal had only two or three gases. No larger cell was tried, and no second code has repeated a film. Against hydroxyls' measured O 1s shifts in eight crystalline hydroxides and oxyhydroxides, r²SCAN's were 14% (0.16 eV) off on average, mostly too small, which passes our bar of 25%. LAK's and HSE06's were 12% off. In amorphous InGaZnO₄, ZnGa₂O₄ and ZnAl₂O₄, seven separations of O 1s from a metal's line, less the same in that metal's own oxide, were 92% (0.23 eV) off in r²SCAN, which misses that bar, though the sources themselves scatter by 0.1 to 0.3 eV. The shifts of metal–metal bonds in GaSe and InSe had the right sign and were 33% too small, but are too few for a test. No shift at a vacancy or a hydride was checked. Sites with no such form, which can be most of them, give no value. Two sites that lead to one form count once, and a quantity is over those that have it in all its methods. The methods share their atoms, so they can agree on a difference that is only the sample's scatter."], "members": [{"member": "In:Ga:Zn = 2:1:3, cooled at 10 K/ps", "note": "Over 28 values, with a standard error of about 0.08. In 13, the form leaves a lasting rearrangement of the film. In 28, the form is of a sort that usually isn't the lowest at this charge. In 1, the form relaxes to another structure in HSE06. In 1, the form lies over another that a wider search found at its site."}, {"member": "In:Ga:Zn = 5:1:3, cooled at 10 K/ps", "note": "Over 24 values, with a standard error of about 0.08. In 24, the form is of a sort that usually isn't the lowest at this charge. In 6, the form leaves a lasting rearrangement of the film.", "r²SCAN": -0.38, "LAK": -0.4, "HSE06": -0.4}]}, {"quantity": "the mean over a film of the Zn 2p shift of a metal with a share of the trapped electrons at charge −1 (with two electrons trapped on metals), with the hole, in eV", "methods_and_checks": ["Plane-wave PAW DFT in VASP 6.6.1, with the potentials In_d, Ga_d_GW, Zn, O and H, at 450 eV, in a periodic amorphous cell of about 72 metal atoms, made self-consistent at the one k-point (¼, ¼, ¼). Each run begins with a rough one in PBEsol, which in a charged cell gives a BRMIX warning, as it starts from neutral atoms. Every run is a single point at a structure that r²SCAN relaxed in our DFT code, in a cell that a learned potential had quenched. A defect's structure is a minimum from a search about one site. It needn't be the lowest there, nor its charge the stable one. The cell has one defect for about 100 O, and a uniform background cancels any charge. Its O are matched to the perfect film's by the least movement, which also names any vacant site, and a distance from the defect is from the nearest of that site and its H. r²SCAN and LAK are meta-GGAs, and HSE06 is a screened hybrid. A shift is a core electron's binding energy, as XPS sees it, less its element's mean in the perfect cell. An initial-state shift has no hole, and is that of the depth of r²SCAN's 1s level, for the metals too. A shift with the hole comes from the cost in total energy of taking an electron from one atom's O 1s, In 3d, Ga 2p or Zn 2p shell and out of the cell, while the valence electrons relax, without spin, and the atoms and the other core electrons are held. That cost less the 1s level's depth is set against its mean over eight O, or two atoms of that metal, drawn at random from the perfect cell, and the difference is added to the initial-state shift. A defect's cell is aligned with the perfect one on the levels of the half of the atoms that lie furthest from the defect. The atoms described are any hydroxyl's O, the nearest metal to any H on metal and, where electrons are trapped, the nearby metal or pair of metals whose spheres gain most s electrons in r²SCAN. Beside an H, those must also match the metals that hold the electrons in our DFT code. If that leaves no O or no metal, the most changed one is added, which is that within 4 Å whose 1s level the defect moves most, up or down. In, Ga and Zn count as bonded to O within 2.65, 2.35 and 2.5 Å, and to H within 2.45, 2.2 and 2.25, and H to O within 1.3. An initial-state shift can have the wrong sign beside a defect: in our first 450 or so defects, r²SCAN's hole added 0.4 to 1.0 eV at a hydroxyl, and took 0.3 to 1.0 eV from a metal with trapped electrons, 0.2 ± 0.1 from a hydride's metal and 0.1 ± 0.2 from an O beside a vacancy. Beside a charged defect that was alone, with no free carriers, the shifts would be roughly 0.2 eV higher for each positive charge and lower for each negative one, which can be 100% of them, and that isn't added. The few drawn atoms leave the zero of the shifts with a hole unsure by about 0.04 eV, or 8% of a shift of 0.5 eV. In five defects' cells, a cutoff of 600 eV or four k-points moved r²SCAN's shifts by at most 0.01 eV, or 2% of their mean size. Between gases, such shifts were within about 5% of those of PySCF with all electrons, though each metal had only two or three gases. No larger cell was tried, and no second code has repeated a film. Against hydroxyls' measured O 1s shifts in eight crystalline hydroxides and oxyhydroxides, r²SCAN's were 14% (0.16 eV) off on average, mostly too small, which passes our bar of 25%. LAK's and HSE06's were 12% off. In amorphous InGaZnO₄, ZnGa₂O₄ and ZnAl₂O₄, seven separations of O 1s from a metal's line, less the same in that metal's own oxide, were 92% (0.23 eV) off in r²SCAN, which misses that bar, though the sources themselves scatter by 0.1 to 0.3 eV. The shifts of metal–metal bonds in GaSe and InSe had the right sign and were 33% too small, but are too few for a test. No shift at a vacancy or a hydride was checked. Sites with no such form, which can be most of them, give no value. Two sites that lead to one form count once, and a quantity is over those that have it in all its methods. The methods share their atoms, so they can agree on a difference that is only the sample's scatter."], "members": [{"member": "In:Ga:Zn = 2:1:3, cooled at 10 K/ps", "note": "Over 12 values, with a standard error of about 0.07. In 9, the form is shallow in r²SCAN, and may ionise in a larger cell. In 6, the form leaves a lasting rearrangement of the film. In 12, the form is of a sort that in HSE06 is almost never as stable as charge +1, except in Ga-rich films with no In. In 2, the form lies over another that a wider search found at its site.", "r²SCAN": -0.12, "HSE06": -0.2}, {"member": "In:Ga:Zn = 5:1:3, cooled at 10 K/ps", "note": "Over 7 values, with a standard error of about 0.04. In 7, the form is shallow in r²SCAN, and may ionise in a larger cell. In 7, the form is of a sort that in HSE06 is almost never as stable as charge +1, except in Ga-rich films with no In. In 4, the form leaves a lasting rearrangement of the film. In 2, the form lies over another that a wider search found at its site.", "r²SCAN": -0.02, "LAK": -0.09, "HSE06": -0.1}]}, {"quantity": "the mean over a film of the Zn 2p shift of the most changed metal within 4 Å at charge +1, with the hole, in eV", "methods_and_checks": ["Plane-wave PAW DFT in VASP 6.6.1, with the potentials In_d, Ga_d_GW, Zn, O and H, at 450 eV, in a periodic amorphous cell of about 72 metal atoms, made self-consistent at the one k-point (¼, ¼, ¼). Each run begins with a rough one in PBEsol, which in a charged cell gives a BRMIX warning, as it starts from neutral atoms. Every run is a single point at a structure that r²SCAN relaxed in our DFT code, in a cell that a learned potential had quenched. A defect's structure is a minimum from a search about one site. It needn't be the lowest there, nor its charge the stable one. The cell has one defect for about 100 O, and a uniform background cancels any charge. Its O are matched to the perfect film's by the least movement, which also names any vacant site, and a distance from the defect is from the nearest of that site and its H. r²SCAN and LAK are meta-GGAs, and HSE06 is a screened hybrid. A shift is a core electron's binding energy, as XPS sees it, less its element's mean in the perfect cell. An initial-state shift has no hole, and is that of the depth of r²SCAN's 1s level, for the metals too. A shift with the hole comes from the cost in total energy of taking an electron from one atom's O 1s, In 3d, Ga 2p or Zn 2p shell and out of the cell, while the valence electrons relax, without spin, and the atoms and the other core electrons are held. That cost less the 1s level's depth is set against its mean over eight O, or two atoms of that metal, drawn at random from the perfect cell, and the difference is added to the initial-state shift. A defect's cell is aligned with the perfect one on the levels of the half of the atoms that lie furthest from the defect. The atoms described are any hydroxyl's O, the nearest metal to any H on metal and, where electrons are trapped, the nearby metal or pair of metals whose spheres gain most s electrons in r²SCAN. Beside an H, those must also match the metals that hold the electrons in our DFT code. If that leaves no O or no metal, the most changed one is added, which is that within 4 Å whose 1s level the defect moves most, up or down. In, Ga and Zn count as bonded to O within 2.65, 2.35 and 2.5 Å, and to H within 2.45, 2.2 and 2.25, and H to O within 1.3. An initial-state shift can have the wrong sign beside a defect: in our first 450 or so defects, r²SCAN's hole added 0.4 to 1.0 eV at a hydroxyl, and took 0.3 to 1.0 eV from a metal with trapped electrons, 0.2 ± 0.1 from a hydride's metal and 0.1 ± 0.2 from an O beside a vacancy. Beside a charged defect that was alone, with no free carriers, the shifts would be roughly 0.2 eV higher for each positive charge and lower for each negative one, which can be 100% of them, and that isn't added. The few drawn atoms leave the zero of the shifts with a hole unsure by about 0.04 eV, or 8% of a shift of 0.5 eV. In five defects' cells, a cutoff of 600 eV or four k-points moved r²SCAN's shifts by at most 0.01 eV, or 2% of their mean size. Between gases, such shifts were within about 5% of those of PySCF with all electrons, though each metal had only two or three gases. No larger cell was tried, and no second code has repeated a film. Against hydroxyls' measured O 1s shifts in eight crystalline hydroxides and oxyhydroxides, r²SCAN's were 14% (0.16 eV) off on average, mostly too small, which passes our bar of 25%. LAK's and HSE06's were 12% off. In amorphous InGaZnO₄, ZnGa₂O₄ and ZnAl₂O₄, seven separations of O 1s from a metal's line, less the same in that metal's own oxide, were 92% (0.23 eV) off in r²SCAN, which misses that bar, though the sources themselves scatter by 0.1 to 0.3 eV. The shifts of metal–metal bonds in GaSe and InSe had the right sign and were 33% too small, but are too few for a test. No shift at a vacancy or a hydride was checked. Sites with no such form, which can be most of them, give no value. Two sites that lead to one form count once, and a quantity is over those that have it in all its methods. The methods share their atoms, so they can agree on a difference that is only the sample's scatter."], "members": [{"member": "In:Ga:Zn = 2:1:3, cooled at 10 K/ps", "note": "Over 13 values, with a standard error of about 0.06. In 1, the form lies over another that a wider search found at its site. In 8, the form leaves a lasting rearrangement of the film.", "r²SCAN": 0.17, "LAK": 0.18, "HSE06": 0.18}, {"member": "In:Ga:Zn = 5:1:3, cooled at 10 K/ps", "note": "Over 8 values, with a standard error of about 0.05. In 2, the form leaves a lasting rearrangement of the film. In 1, the form relaxes to another structure in HSE06. In 1, the form lies over another that a wider search found at its site.", "r²SCAN": 0.14, "HSE06": 0.14}]}, {"quantity": "the mean over a film of the Zn 2p shift of the nearest metal to an H on metal at charge −1, with the hole, in eV", "methods_and_checks": ["Plane-wave PAW DFT in VASP 6.6.1, with the potentials In_d, Ga_d_GW, Zn, O and H, at 450 eV, in a periodic amorphous cell of about 72 metal atoms, made self-consistent at the one k-point (¼, ¼, ¼). Each run begins with a rough one in PBEsol, which in a charged cell gives a BRMIX warning, as it starts from neutral atoms. Every run is a single point at a structure that r²SCAN relaxed in our DFT code, in a cell that a learned potential had quenched. A defect's structure is a minimum from a search about one site. It needn't be the lowest there, nor its charge the stable one. The cell has one defect for about 100 O, and a uniform background cancels any charge. Its O are matched to the perfect film's by the least movement, which also names any vacant site, and a distance from the defect is from the nearest of that site and its H. r²SCAN and LAK are meta-GGAs, and HSE06 is a screened hybrid. A shift is a core electron's binding energy, as XPS sees it, less its element's mean in the perfect cell. An initial-state shift has no hole, and is that of the depth of r²SCAN's 1s level, for the metals too. A shift with the hole comes from the cost in total energy of taking an electron from one atom's O 1s, In 3d, Ga 2p or Zn 2p shell and out of the cell, while the valence electrons relax, without spin, and the atoms and the other core electrons are held. That cost less the 1s level's depth is set against its mean over eight O, or two atoms of that metal, drawn at random from the perfect cell, and the difference is added to the initial-state shift. A defect's cell is aligned with the perfect one on the levels of the half of the atoms that lie furthest from the defect. The atoms described are any hydroxyl's O, the nearest metal to any H on metal and, where electrons are trapped, the nearby metal or pair of metals whose spheres gain most s electrons in r²SCAN. Beside an H, those must also match the metals that hold the electrons in our DFT code. If that leaves no O or no metal, the most changed one is added, which is that within 4 Å whose 1s level the defect moves most, up or down. In, Ga and Zn count as bonded to O within 2.65, 2.35 and 2.5 Å, and to H within 2.45, 2.2 and 2.25, and H to O within 1.3. An initial-state shift can have the wrong sign beside a defect: in our first 450 or so defects, r²SCAN's hole added 0.4 to 1.0 eV at a hydroxyl, and took 0.3 to 1.0 eV from a metal with trapped electrons, 0.2 ± 0.1 from a hydride's metal and 0.1 ± 0.2 from an O beside a vacancy. Beside a charged defect that was alone, with no free carriers, the shifts would be roughly 0.2 eV higher for each positive charge and lower for each negative one, which can be 100% of them, and that isn't added. The few drawn atoms leave the zero of the shifts with a hole unsure by about 0.04 eV, or 8% of a shift of 0.5 eV. In five defects' cells, a cutoff of 600 eV or four k-points moved r²SCAN's shifts by at most 0.01 eV, or 2% of their mean size. Between gases, such shifts were within about 5% of those of PySCF with all electrons, though each metal had only two or three gases. No larger cell was tried, and no second code has repeated a film. Against hydroxyls' measured O 1s shifts in eight crystalline hydroxides and oxyhydroxides, r²SCAN's were 14% (0.16 eV) off on average, mostly too small, which passes our bar of 25%. LAK's and HSE06's were 12% off. In amorphous InGaZnO₄, ZnGa₂O₄ and ZnAl₂O₄, seven separations of O 1s from a metal's line, less the same in that metal's own oxide, were 92% (0.23 eV) off in r²SCAN, which misses that bar, though the sources themselves scatter by 0.1 to 0.3 eV. The shifts of metal–metal bonds in GaSe and InSe had the right sign and were 33% too small, but are too few for a test. No shift at a vacancy or a hydride was checked. Sites with no such form, which can be most of them, give no value. Two sites that lead to one form count once, and a quantity is over those that have it in all its methods. The methods share their atoms, so they can agree on a difference that is only the sample's scatter."], "members": [{"member": "In:Ga:Zn = 2:1:3, cooled at 10 K/ps", "note": "Over 17 values, with a standard error of about 0.08. In 17, the form is of a sort that usually isn't the lowest at this charge. In 1, the form relaxes to another structure in HSE06. In 8, the form leaves a lasting rearrangement of the film.", "r²SCAN": 0.11, "LAK": 0.08, "HSE06": 0.1}, {"member": "In:Ga:Zn = 5:1:3, cooled at 10 K/ps", "note": "Over 11 values, with a standard error of about 0.05. In 11, the form is of a sort that usually isn't the lowest at this charge. In 3, the form leaves a lasting rearrangement of the film.", "r²SCAN": -0.04, "LAK": -0.07, "HSE06": -0.07}], "agreement": {"margin": 0.11, "all methods": {"on_each_member's_sign": {"agree": 0, "disagree": 0, "too_close_to_tell": 2}, "on_each_pair's_order": {"agree": 1, "disagree": 0}}, "LAK against r²SCAN": {"on_each_member's_sign": {"agree": 0, "disagree": 0, "too_close_to_tell": 2}, "on_each_pair's_order": {"agree": 1, "disagree": 0}, "mean_difference": -0.03, "mean_absolute_difference_as_percent_of_the_mean_size": null, "mean_absolute_difference_in_changes_between_members_as_percent_of_their_mean_size": 0.0}, "HSE06 against r²SCAN": {"on_each_member's_sign": {"agree": 0, "disagree": 0, "too_close_to_tell": 2}, "on_each_pair's_order": {"agree": 1, "disagree": 0}, "mean_difference": -0.02, "mean_absolute_difference_as_percent_of_the_mean_size": null, "mean_absolute_difference_in_changes_between_members_as_percent_of_their_mean_size": 13.3}}}, {"quantity": "the mean over a film of the change from the perfect film in the mean initial-state shift of the O other than a hydroxyl's within 4 Å of the defect at charge +1, in eV", "methods_and_checks": ["Plane-wave PAW DFT in VASP 6.6.1, with the potentials In_d, Ga_d_GW, Zn, O and H, at 450 eV, in a periodic amorphous cell of about 72 metal atoms, made self-consistent at the one k-point (¼, ¼, ¼). Each run begins with a rough one in PBEsol, which in a charged cell gives a BRMIX warning, as it starts from neutral atoms. Every run is a single point at a structure that r²SCAN relaxed in our DFT code, in a cell that a learned potential had quenched. A defect's structure is a minimum from a search about one site. It needn't be the lowest there, nor its charge the stable one. The cell has one defect for about 100 O, and a uniform background cancels any charge. Its O are matched to the perfect film's by the least movement, which also names any vacant site, and a distance from the defect is from the nearest of that site and its H. r²SCAN and LAK are meta-GGAs, and HSE06 is a screened hybrid. A shift is a core electron's binding energy, as XPS sees it, less its element's mean in the perfect cell. An initial-state shift has no hole, and is that of the depth of r²SCAN's 1s level, for the metals too. A shift with the hole comes from the cost in total energy of taking an electron from one atom's O 1s, In 3d, Ga 2p or Zn 2p shell and out of the cell, while the valence electrons relax, without spin, and the atoms and the other core electrons are held. That cost less the 1s level's depth is set against its mean over eight O, or two atoms of that metal, drawn at random from the perfect cell, and the difference is added to the initial-state shift. A defect's cell is aligned with the perfect one on the levels of the half of the atoms that lie furthest from the defect. The atoms described are any hydroxyl's O, the nearest metal to any H on metal and, where electrons are trapped, the nearby metal or pair of metals whose spheres gain most s electrons in r²SCAN. Beside an H, those must also match the metals that hold the electrons in our DFT code. If that leaves no O or no metal, the most changed one is added, which is that within 4 Å whose 1s level the defect moves most, up or down. In, Ga and Zn count as bonded to O within 2.65, 2.35 and 2.5 Å, and to H within 2.45, 2.2 and 2.25, and H to O within 1.3. An initial-state shift can have the wrong sign beside a defect: in our first 450 or so defects, r²SCAN's hole added 0.4 to 1.0 eV at a hydroxyl, and took 0.3 to 1.0 eV from a metal with trapped electrons, 0.2 ± 0.1 from a hydride's metal and 0.1 ± 0.2 from an O beside a vacancy. Beside a charged defect that was alone, with no free carriers, the shifts would be roughly 0.2 eV higher for each positive charge and lower for each negative one, which can be 100% of them, and that isn't added. The few drawn atoms leave the zero of the shifts with a hole unsure by about 0.04 eV, or 8% of a shift of 0.5 eV. In five defects' cells, a cutoff of 600 eV or four k-points moved r²SCAN's shifts by at most 0.01 eV, or 2% of their mean size. Between gases, such shifts were within about 5% of those of PySCF with all electrons, though each metal had only two or three gases. No larger cell was tried, and no second code has repeated a film. Against hydroxyls' measured O 1s shifts in eight crystalline hydroxides and oxyhydroxides, r²SCAN's were 14% (0.16 eV) off on average, mostly too small, which passes our bar of 25%. LAK's and HSE06's were 12% off. In amorphous InGaZnO₄, ZnGa₂O₄ and ZnAl₂O₄, seven separations of O 1s from a metal's line, less the same in that metal's own oxide, were 92% (0.23 eV) off in r²SCAN, which misses that bar, though the sources themselves scatter by 0.1 to 0.3 eV. The shifts of metal–metal bonds in GaSe and InSe had the right sign and were 33% too small, but are too few for a test. No shift at a vacancy or a hydride was checked. Sites with no such form, which can be most of them, give no value. Two sites that lead to one form count once, and a quantity is over those that have it in all its methods. The methods share their atoms, so they can agree on a difference that is only the sample's scatter."], "members": [{"member": "In:Ga:Zn = 2:1:3, cooled at 10 K/ps", "note": "Over 29 values, with a standard error of about 0.01. In 3, the form lies over another that a wider search found at its site. In 11, the form leaves a lasting rearrangement of the film.", "r²SCAN": 0.09}, {"member": "In:Ga:Zn = 5:1:3, cooled at 10 K/ps", "note": "Over 25 values, with a standard error of about 0.01. In 2, the form lies over another that a wider search found at its site. In 6, the form leaves a lasting rearrangement of the film. In 2, the form relaxes to another structure in HSE06.", "r²SCAN": 0.07}]}, {"quantity": "the mean over a film of the change from the perfect film in the mean initial-state shift of the O other than a hydroxyl's within 4 Å of the defect at charge −1 (with two electrons trapped on metals), in eV", "methods_and_checks": ["Plane-wave PAW DFT in VASP 6.6.1, with the potentials In_d, Ga_d_GW, Zn, O and H, at 450 eV, in a periodic amorphous cell of about 72 metal atoms, made self-consistent at the one k-point (¼, ¼, ¼). Each run begins with a rough one in PBEsol, which in a charged cell gives a BRMIX warning, as it starts from neutral atoms. Every run is a single point at a structure that r²SCAN relaxed in our DFT code, in a cell that a learned potential had quenched. A defect's structure is a minimum from a search about one site. It needn't be the lowest there, nor its charge the stable one. The cell has one defect for about 100 O, and a uniform background cancels any charge. Its O are matched to the perfect film's by the least movement, which also names any vacant site, and a distance from the defect is from the nearest of that site and its H. r²SCAN and LAK are meta-GGAs, and HSE06 is a screened hybrid. A shift is a core electron's binding energy, as XPS sees it, less its element's mean in the perfect cell. An initial-state shift has no hole, and is that of the depth of r²SCAN's 1s level, for the metals too. A shift with the hole comes from the cost in total energy of taking an electron from one atom's O 1s, In 3d, Ga 2p or Zn 2p shell and out of the cell, while the valence electrons relax, without spin, and the atoms and the other core electrons are held. That cost less the 1s level's depth is set against its mean over eight O, or two atoms of that metal, drawn at random from the perfect cell, and the difference is added to the initial-state shift. A defect's cell is aligned with the perfect one on the levels of the half of the atoms that lie furthest from the defect. The atoms described are any hydroxyl's O, the nearest metal to any H on metal and, where electrons are trapped, the nearby metal or pair of metals whose spheres gain most s electrons in r²SCAN. Beside an H, those must also match the metals that hold the electrons in our DFT code. If that leaves no O or no metal, the most changed one is added, which is that within 4 Å whose 1s level the defect moves most, up or down. In, Ga and Zn count as bonded to O within 2.65, 2.35 and 2.5 Å, and to H within 2.45, 2.2 and 2.25, and H to O within 1.3. An initial-state shift can have the wrong sign beside a defect: in our first 450 or so defects, r²SCAN's hole added 0.4 to 1.0 eV at a hydroxyl, and took 0.3 to 1.0 eV from a metal with trapped electrons, 0.2 ± 0.1 from a hydride's metal and 0.1 ± 0.2 from an O beside a vacancy. Beside a charged defect that was alone, with no free carriers, the shifts would be roughly 0.2 eV higher for each positive charge and lower for each negative one, which can be 100% of them, and that isn't added. The few drawn atoms leave the zero of the shifts with a hole unsure by about 0.04 eV, or 8% of a shift of 0.5 eV. In five defects' cells, a cutoff of 600 eV or four k-points moved r²SCAN's shifts by at most 0.01 eV, or 2% of their mean size. Between gases, such shifts were within about 5% of those of PySCF with all electrons, though each metal had only two or three gases. No larger cell was tried, and no second code has repeated a film. Against hydroxyls' measured O 1s shifts in eight crystalline hydroxides and oxyhydroxides, r²SCAN's were 14% (0.16 eV) off on average, mostly too small, which passes our bar of 25%. LAK's and HSE06's were 12% off. In amorphous InGaZnO₄, ZnGa₂O₄ and ZnAl₂O₄, seven separations of O 1s from a metal's line, less the same in that metal's own oxide, were 92% (0.23 eV) off in r²SCAN, which misses that bar, though the sources themselves scatter by 0.1 to 0.3 eV. The shifts of metal–metal bonds in GaSe and InSe had the right sign and were 33% too small, but are too few for a test. No shift at a vacancy or a hydride was checked. Sites with no such form, which can be most of them, give no value. Two sites that lead to one form count once, and a quantity is over those that have it in all its methods. The methods share their atoms, so they can agree on a difference that is only the sample's scatter."], "members": [{"member": "In:Ga:Zn = 2:1:3, cooled at 10 K/ps", "note": "Over 29 values, with a standard error of about 0.02. In 18, the form leaves a lasting rearrangement of the film. In 29, the form is of a sort that in HSE06 is almost never as stable as charge +1, except in Ga-rich films with no In. In 16, the form is shallow in r²SCAN, and may ionise in a larger cell. In 6, the form lies over another that a wider search found at its site. In 2, the form relaxes to another structure in HSE06.", "r²SCAN": -0.07}, {"member": "In:Ga:Zn = 5:1:3, cooled at 10 K/ps", "note": "Over 26 values, with a standard error of about 0.02. In 20, the form is shallow in r²SCAN, and may ionise in a larger cell. In 7, the form lies over another that a wider search found at its site. In 26, the form is of a sort that in HSE06 is almost never as stable as charge +1, except in Ga-rich films with no In. In 18, the form leaves a lasting rearrangement of the film. In 3, the form relaxes to another structure in HSE06.", "r²SCAN": -0.03}]}, {"quantity": "the mean over a film of the change from the perfect film in the mean initial-state shift of the O within 4 Å of the defect at charge −1, in eV", "methods_and_checks": ["Plane-wave PAW DFT in VASP 6.6.1, with the potentials In_d, Ga_d_GW, Zn, O and H, at 450 eV, in a periodic amorphous cell of about 72 metal atoms, made self-consistent at the one k-point (¼, ¼, ¼). Each run begins with a rough one in PBEsol, which in a charged cell gives a BRMIX warning, as it starts from neutral atoms. Every run is a single point at a structure that r²SCAN relaxed in our DFT code, in a cell that a learned potential had quenched. A defect's structure is a minimum from a search about one site. It needn't be the lowest there, nor its charge the stable one. The cell has one defect for about 100 O, and a uniform background cancels any charge. Its O are matched to the perfect film's by the least movement, which also names any vacant site, and a distance from the defect is from the nearest of that site and its H. r²SCAN and LAK are meta-GGAs, and HSE06 is a screened hybrid. A shift is a core electron's binding energy, as XPS sees it, less its element's mean in the perfect cell. An initial-state shift has no hole, and is that of the depth of r²SCAN's 1s level, for the metals too. A shift with the hole comes from the cost in total energy of taking an electron from one atom's O 1s, In 3d, Ga 2p or Zn 2p shell and out of the cell, while the valence electrons relax, without spin, and the atoms and the other core electrons are held. That cost less the 1s level's depth is set against its mean over eight O, or two atoms of that metal, drawn at random from the perfect cell, and the difference is added to the initial-state shift. A defect's cell is aligned with the perfect one on the levels of the half of the atoms that lie furthest from the defect. The atoms described are any hydroxyl's O, the nearest metal to any H on metal and, where electrons are trapped, the nearby metal or pair of metals whose spheres gain most s electrons in r²SCAN. Beside an H, those must also match the metals that hold the electrons in our DFT code. If that leaves no O or no metal, the most changed one is added, which is that within 4 Å whose 1s level the defect moves most, up or down. In, Ga and Zn count as bonded to O within 2.65, 2.35 and 2.5 Å, and to H within 2.45, 2.2 and 2.25, and H to O within 1.3. An initial-state shift can have the wrong sign beside a defect: in our first 450 or so defects, r²SCAN's hole added 0.4 to 1.0 eV at a hydroxyl, and took 0.3 to 1.0 eV from a metal with trapped electrons, 0.2 ± 0.1 from a hydride's metal and 0.1 ± 0.2 from an O beside a vacancy. Beside a charged defect that was alone, with no free carriers, the shifts would be roughly 0.2 eV higher for each positive charge and lower for each negative one, which can be 100% of them, and that isn't added. The few drawn atoms leave the zero of the shifts with a hole unsure by about 0.04 eV, or 8% of a shift of 0.5 eV. In five defects' cells, a cutoff of 600 eV or four k-points moved r²SCAN's shifts by at most 0.01 eV, or 2% of their mean size. Between gases, such shifts were within about 5% of those of PySCF with all electrons, though each metal had only two or three gases. No larger cell was tried, and no second code has repeated a film. Against hydroxyls' measured O 1s shifts in eight crystalline hydroxides and oxyhydroxides, r²SCAN's were 14% (0.16 eV) off on average, mostly too small, which passes our bar of 25%. LAK's and HSE06's were 12% off. In amorphous InGaZnO₄, ZnGa₂O₄ and ZnAl₂O₄, seven separations of O 1s from a metal's line, less the same in that metal's own oxide, were 92% (0.23 eV) off in r²SCAN, which misses that bar, though the sources themselves scatter by 0.1 to 0.3 eV. The shifts of metal–metal bonds in GaSe and InSe had the right sign and were 33% too small, but are too few for a test. No shift at a vacancy or a hydride was checked. Sites with no such form, which can be most of them, give no value. Two sites that lead to one form count once, and a quantity is over those that have it in all its methods. The methods share their atoms, so they can agree on a difference that is only the sample's scatter."], "members": [{"member": "In:Ga:Zn = 2:1:3, cooled at 10 K/ps", "note": "Over 28 values, with a standard error of about 0.02. In 13, the form leaves a lasting rearrangement of the film. In 28, the form is of a sort that usually isn't the lowest at this charge. In 1, the form relaxes to another structure in HSE06. In 1, the form lies over another that a wider search found at its site.", "r²SCAN": -0.09}, {"member": "In:Ga:Zn = 5:1:3, cooled at 10 K/ps", "note": "Over 24 values, with a standard error of about 0.02. In 24, the form is of a sort that usually isn't the lowest at this charge. In 6, the form leaves a lasting rearrangement of the film.", "r²SCAN": -0.1}]}, {"quantity": "the mean over a film of the change from the perfect film in the number of the cell's O other than a hydroxyl's with an initial-state shift of over +0.8 eV at charge +1", "methods_and_checks": ["Plane-wave PAW DFT in VASP 6.6.1, with the potentials In_d, Ga_d_GW, Zn, O and H, at 450 eV, in a periodic amorphous cell of about 72 metal atoms, made self-consistent at the one k-point (¼, ¼, ¼). Each run begins with a rough one in PBEsol, which in a charged cell gives a BRMIX warning, as it starts from neutral atoms. Every run is a single point at a structure that r²SCAN relaxed in our DFT code, in a cell that a learned potential had quenched. A defect's structure is a minimum from a search about one site. It needn't be the lowest there, nor its charge the stable one. The cell has one defect for about 100 O, and a uniform background cancels any charge. Its O are matched to the perfect film's by the least movement, which also names any vacant site, and a distance from the defect is from the nearest of that site and its H. r²SCAN and LAK are meta-GGAs, and HSE06 is a screened hybrid. A shift is a core electron's binding energy, as XPS sees it, less its element's mean in the perfect cell. An initial-state shift has no hole, and is that of the depth of r²SCAN's 1s level, for the metals too. A shift with the hole comes from the cost in total energy of taking an electron from one atom's O 1s, In 3d, Ga 2p or Zn 2p shell and out of the cell, while the valence electrons relax, without spin, and the atoms and the other core electrons are held. That cost less the 1s level's depth is set against its mean over eight O, or two atoms of that metal, drawn at random from the perfect cell, and the difference is added to the initial-state shift. A defect's cell is aligned with the perfect one on the levels of the half of the atoms that lie furthest from the defect. The atoms described are any hydroxyl's O, the nearest metal to any H on metal and, where electrons are trapped, the nearby metal or pair of metals whose spheres gain most s electrons in r²SCAN. Beside an H, those must also match the metals that hold the electrons in our DFT code. If that leaves no O or no metal, the most changed one is added, which is that within 4 Å whose 1s level the defect moves most, up or down. In, Ga and Zn count as bonded to O within 2.65, 2.35 and 2.5 Å, and to H within 2.45, 2.2 and 2.25, and H to O within 1.3. An initial-state shift can have the wrong sign beside a defect: in our first 450 or so defects, r²SCAN's hole added 0.4 to 1.0 eV at a hydroxyl, and took 0.3 to 1.0 eV from a metal with trapped electrons, 0.2 ± 0.1 from a hydride's metal and 0.1 ± 0.2 from an O beside a vacancy. Beside a charged defect that was alone, with no free carriers, the shifts would be roughly 0.2 eV higher for each positive charge and lower for each negative one, which can be 100% of them, and that isn't added. The few drawn atoms leave the zero of the shifts with a hole unsure by about 0.04 eV, or 8% of a shift of 0.5 eV. In five defects' cells, a cutoff of 600 eV or four k-points moved r²SCAN's shifts by at most 0.01 eV, or 2% of their mean size. Between gases, such shifts were within about 5% of those of PySCF with all electrons, though each metal had only two or three gases. No larger cell was tried, and no second code has repeated a film. Against hydroxyls' measured O 1s shifts in eight crystalline hydroxides and oxyhydroxides, r²SCAN's were 14% (0.16 eV) off on average, mostly too small, which passes our bar of 25%. LAK's and HSE06's were 12% off. In amorphous InGaZnO₄, ZnGa₂O₄ and ZnAl₂O₄, seven separations of O 1s from a metal's line, less the same in that metal's own oxide, were 92% (0.23 eV) off in r²SCAN, which misses that bar, though the sources themselves scatter by 0.1 to 0.3 eV. The shifts of metal–metal bonds in GaSe and InSe had the right sign and were 33% too small, but are too few for a test. No shift at a vacancy or a hydride was checked. Sites with no such form, which can be most of them, give no value. Two sites that lead to one form count once, and a quantity is over those that have it in all its methods. The methods share their atoms, so they can agree on a difference that is only the sample's scatter."], "members": [{"member": "In:Ga:Zn = 2:1:3, cooled at 10 K/ps", "note": "Over 29 values, with a standard error of about 0.16. In 3, the form lies over another that a wider search found at its site. In 11, the form leaves a lasting rearrangement of the film.", "r²SCAN": 0.52}, {"member": "In:Ga:Zn = 5:1:3, cooled at 10 K/ps", "note": "Over 25 values, with a standard error of about 0.15. In 2, the form lies over another that a wider search found at its site. In 6, the form leaves a lasting rearrangement of the film. In 2, the form relaxes to another structure in HSE06."}]}, {"quantity": "the mean over a film of the change from the perfect film in the number of the cell's O other than a hydroxyl's with an initial-state shift of over +0.8 eV at charge −1 (with two electrons trapped on metals)", "methods_and_checks": ["Plane-wave PAW DFT in VASP 6.6.1, with the potentials In_d, Ga_d_GW, Zn, O and H, at 450 eV, in a periodic amorphous cell of about 72 metal atoms, made self-consistent at the one k-point (¼, ¼, ¼). Each run begins with a rough one in PBEsol, which in a charged cell gives a BRMIX warning, as it starts from neutral atoms. Every run is a single point at a structure that r²SCAN relaxed in our DFT code, in a cell that a learned potential had quenched. A defect's structure is a minimum from a search about one site. It needn't be the lowest there, nor its charge the stable one. The cell has one defect for about 100 O, and a uniform background cancels any charge. Its O are matched to the perfect film's by the least movement, which also names any vacant site, and a distance from the defect is from the nearest of that site and its H. r²SCAN and LAK are meta-GGAs, and HSE06 is a screened hybrid. A shift is a core electron's binding energy, as XPS sees it, less its element's mean in the perfect cell. An initial-state shift has no hole, and is that of the depth of r²SCAN's 1s level, for the metals too. A shift with the hole comes from the cost in total energy of taking an electron from one atom's O 1s, In 3d, Ga 2p or Zn 2p shell and out of the cell, while the valence electrons relax, without spin, and the atoms and the other core electrons are held. That cost less the 1s level's depth is set against its mean over eight O, or two atoms of that metal, drawn at random from the perfect cell, and the difference is added to the initial-state shift. A defect's cell is aligned with the perfect one on the levels of the half of the atoms that lie furthest from the defect. The atoms described are any hydroxyl's O, the nearest metal to any H on metal and, where electrons are trapped, the nearby metal or pair of metals whose spheres gain most s electrons in r²SCAN. Beside an H, those must also match the metals that hold the electrons in our DFT code. If that leaves no O or no metal, the most changed one is added, which is that within 4 Å whose 1s level the defect moves most, up or down. In, Ga and Zn count as bonded to O within 2.65, 2.35 and 2.5 Å, and to H within 2.45, 2.2 and 2.25, and H to O within 1.3. An initial-state shift can have the wrong sign beside a defect: in our first 450 or so defects, r²SCAN's hole added 0.4 to 1.0 eV at a hydroxyl, and took 0.3 to 1.0 eV from a metal with trapped electrons, 0.2 ± 0.1 from a hydride's metal and 0.1 ± 0.2 from an O beside a vacancy. Beside a charged defect that was alone, with no free carriers, the shifts would be roughly 0.2 eV higher for each positive charge and lower for each negative one, which can be 100% of them, and that isn't added. The few drawn atoms leave the zero of the shifts with a hole unsure by about 0.04 eV, or 8% of a shift of 0.5 eV. In five defects' cells, a cutoff of 600 eV or four k-points moved r²SCAN's shifts by at most 0.01 eV, or 2% of their mean size. Between gases, such shifts were within about 5% of those of PySCF with all electrons, though each metal had only two or three gases. No larger cell was tried, and no second code has repeated a film. Against hydroxyls' measured O 1s shifts in eight crystalline hydroxides and oxyhydroxides, r²SCAN's were 14% (0.16 eV) off on average, mostly too small, which passes our bar of 25%. LAK's and HSE06's were 12% off. In amorphous InGaZnO₄, ZnGa₂O₄ and ZnAl₂O₄, seven separations of O 1s from a metal's line, less the same in that metal's own oxide, were 92% (0.23 eV) off in r²SCAN, which misses that bar, though the sources themselves scatter by 0.1 to 0.3 eV. The shifts of metal–metal bonds in GaSe and InSe had the right sign and were 33% too small, but are too few for a test. No shift at a vacancy or a hydride was checked. Sites with no such form, which can be most of them, give no value. Two sites that lead to one form count once, and a quantity is over those that have it in all its methods. The methods share their atoms, so they can agree on a difference that is only the sample's scatter."], "members": [{"member": "In:Ga:Zn = 2:1:3, cooled at 10 K/ps", "note": "Over 29 values, with a standard error of about 0.11. In 18, the form leaves a lasting rearrangement of the film. In 29, the form is of a sort that in HSE06 is almost never as stable as charge +1, except in Ga-rich films with no In. In 16, the form is shallow in r²SCAN, and may ionise in a larger cell. In 6, the form lies over another that a wider search found at its site. In 2, the form relaxes to another structure in HSE06."}, {"member": "In:Ga:Zn = 5:1:3, cooled at 10 K/ps", "note": "Over 26 values, with a standard error of about 0.16. In 20, the form is shallow in r²SCAN, and may ionise in a larger cell. In 7, the form lies over another that a wider search found at its site. In 26, the form is of a sort that in HSE06 is almost never as stable as charge +1, except in Ga-rich films with no In. In 18, the form leaves a lasting rearrangement of the film. In 3, the form relaxes to another structure in HSE06.", "r²SCAN": -0.38}]}, {"quantity": "the mean over a film of the change from the perfect film in the number of the cell's O with an initial-state shift of over +0.8 eV at charge −1", "methods_and_checks": ["Plane-wave PAW DFT in VASP 6.6.1, with the potentials In_d, Ga_d_GW, Zn, O and H, at 450 eV, in a periodic amorphous cell of about 72 metal atoms, made self-consistent at the one k-point (¼, ¼, ¼). Each run begins with a rough one in PBEsol, which in a charged cell gives a BRMIX warning, as it starts from neutral atoms. Every run is a single point at a structure that r²SCAN relaxed in our DFT code, in a cell that a learned potential had quenched. A defect's structure is a minimum from a search about one site. It needn't be the lowest there, nor its charge the stable one. The cell has one defect for about 100 O, and a uniform background cancels any charge. Its O are matched to the perfect film's by the least movement, which also names any vacant site, and a distance from the defect is from the nearest of that site and its H. r²SCAN and LAK are meta-GGAs, and HSE06 is a screened hybrid. A shift is a core electron's binding energy, as XPS sees it, less its element's mean in the perfect cell. An initial-state shift has no hole, and is that of the depth of r²SCAN's 1s level, for the metals too. A shift with the hole comes from the cost in total energy of taking an electron from one atom's O 1s, In 3d, Ga 2p or Zn 2p shell and out of the cell, while the valence electrons relax, without spin, and the atoms and the other core electrons are held. That cost less the 1s level's depth is set against its mean over eight O, or two atoms of that metal, drawn at random from the perfect cell, and the difference is added to the initial-state shift. A defect's cell is aligned with the perfect one on the levels of the half of the atoms that lie furthest from the defect. The atoms described are any hydroxyl's O, the nearest metal to any H on metal and, where electrons are trapped, the nearby metal or pair of metals whose spheres gain most s electrons in r²SCAN. Beside an H, those must also match the metals that hold the electrons in our DFT code. If that leaves no O or no metal, the most changed one is added, which is that within 4 Å whose 1s level the defect moves most, up or down. In, Ga and Zn count as bonded to O within 2.65, 2.35 and 2.5 Å, and to H within 2.45, 2.2 and 2.25, and H to O within 1.3. An initial-state shift can have the wrong sign beside a defect: in our first 450 or so defects, r²SCAN's hole added 0.4 to 1.0 eV at a hydroxyl, and took 0.3 to 1.0 eV from a metal with trapped electrons, 0.2 ± 0.1 from a hydride's metal and 0.1 ± 0.2 from an O beside a vacancy. Beside a charged defect that was alone, with no free carriers, the shifts would be roughly 0.2 eV higher for each positive charge and lower for each negative one, which can be 100% of them, and that isn't added. The few drawn atoms leave the zero of the shifts with a hole unsure by about 0.04 eV, or 8% of a shift of 0.5 eV. In five defects' cells, a cutoff of 600 eV or four k-points moved r²SCAN's shifts by at most 0.01 eV, or 2% of their mean size. Between gases, such shifts were within about 5% of those of PySCF with all electrons, though each metal had only two or three gases. No larger cell was tried, and no second code has repeated a film. Against hydroxyls' measured O 1s shifts in eight crystalline hydroxides and oxyhydroxides, r²SCAN's were 14% (0.16 eV) off on average, mostly too small, which passes our bar of 25%. LAK's and HSE06's were 12% off. In amorphous InGaZnO₄, ZnGa₂O₄ and ZnAl₂O₄, seven separations of O 1s from a metal's line, less the same in that metal's own oxide, were 92% (0.23 eV) off in r²SCAN, which misses that bar, though the sources themselves scatter by 0.1 to 0.3 eV. The shifts of metal–metal bonds in GaSe and InSe had the right sign and were 33% too small, but are too few for a test. No shift at a vacancy or a hydride was checked. Sites with no such form, which can be most of them, give no value. Two sites that lead to one form count once, and a quantity is over those that have it in all its methods. The methods share their atoms, so they can agree on a difference that is only the sample's scatter."], "members": [{"member": "In:Ga:Zn = 2:1:3, cooled at 10 K/ps", "note": "Over 28 values, with a standard error of about 0.09. In 13, the form leaves a lasting rearrangement of the film. In 28, the form is of a sort that usually isn't the lowest at this charge. In 1, the form relaxes to another structure in HSE06. In 1, the form lies over another that a wider search found at its site.", "r²SCAN": 0.07}, {"member": "In:Ga:Zn = 5:1:3, cooled at 10 K/ps", "note": "Over 24 values, with a standard error of about 0.15. In 24, the form is of a sort that usually isn't the lowest at this charge. In 6, the form leaves a lasting rearrangement of the film.", "r²SCAN": -0.08}]}]}